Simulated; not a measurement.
{"formula": "TiCoNiGa", "space_group": "F-43m", "property": "magnetic moments under pressure", "method": {"name": "r²SCAN, from cells of slightly less and more volume with the shape and atoms relaxed, at 0 K", "program": "dft", "known_error": "In our tests of r²SCAN on three strongly magnetic metals, the net moment's fall with pressure was within 12% of the measured one in two of them, but three times too small in YFe₂, and in 29 crystals whose d ln m/d ln V was 1 or more, another meta-GGA found no magnetic order in half, and typically differed by a factor of two in the rest."}, "notes": ["The remaining notes are on the crystal's structure and ground state.", "r²SCAN can give a metal moments that are too large, or that the real one lacks, and can choose the wrong order."], "structure": {"cell": {"a": 5.845}, "sites": [["Ti", "4a", 0, 0, 0], ["Co", "4c", 0.25, 0.25, 0.25], ["Ni", "4d", 0.75, 0.75, 0.75], ["Ga", "4b", 0.5, 0.5, 0.5]], "relaxed_in": "r²SCAN", "starting_structure": "a calculated one from the Open Quantum Materials Database"}, "values": {"log_moment_slope_with_log_volume": 0.43, "hydrostatic_bulk_modulus_GPa": 179}, "ground_state": {"method": "r²SCAN", "program": "dft", "energy_above_hull_meV_per_atom": 0, "magnetic_order": "ferromagnetic"}, "notes_on_the_results": {"notes": ["With 2% less and more volume (steps of 0.02 in ln V), and the shape and atoms relaxed, in the same magnetic order, the pressure changes by +3.73 and −3.41 GPa, which is a bulk modulus of 179 GPa.", "The integral of the spin density's size, which is 0.57 μB per atom, changes by −0.80% when squeezed and by +0.91% when stretched, so d ln m/d ln V is 0.43. The net moment doesn't change."]}, "run_times": {"this_property": ["r²SCAN relaxation in a fixed cell, 3 runs (4 atoms, 16×16×16 k-mesh, spin-polarised, 1 step): 7 to 12 s each on 16 vCPUs (Intel Xeon), summing to 28 s."]}}